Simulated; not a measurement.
{"formula": "Mn2Ga5", "space_group": "P4/mbm", "property": "phonon-limited electrical resistivity", "method": {"name": "Harmonic phonons and their coupling to each spin's electrons by linear response in PBEsol, without spin–orbit coupling, and then the Boltzmann equation with the spins held in the ground state's order, whose result our own script scales to the converged plasma energies", "program": "dft", "known_error": "It leaves out magnons and disorder of the spins, and in our tests it gave 0.24 to 0.79 times the measured resistivities of seven magnets that are ordered at 300 K, and Fe's current a polarisation of 21%, against 77% measured in a film (arXiv:2412.20531)."}, "notes": ["The mesh of phonons stands for a supercell 12 Å wide.", "The resistivity that is given without an axis is the inverse of the conductivity's mean over directions, any mean free path is a mean too, and each plasma energy a root mean square.", "Magnons and disorder of the spins are left out. They add to the resistivity and mix the two spins' currents, the more so the nearer the ordering temperature is, which isn't calculated here.", "A magnet's phonons are interpolated plainly, with no correction from the mesh for the Fermi surface, which can put λ a fifth or more off.", "These numbers are for spins that are held in order, which can itself make directions differ. If the real crystal orders only below 300 K, or not at all, then at 300 K its current isn't polarised, and any disordered moments may scatter more than the phonons do.", "It's in PBEsol since the DFT code's linear response in r²SCAN doesn't take magnets.", "The remaining notes are on the crystal's structure and ground state.", "r²SCAN can give a metal moments that are too large, or that the real one lacks, and can choose the wrong order."], "caution": "Some of these results are doubtful; see the notes after them.", "values": {"resistivity_300K_microohm_cm": 35, "resistivity_by_axis_300K_microohm_cm": {"a": 36, "c": 33}, "current_weighted_mean_free_path_300K_nm": 9.1, "currents_spin_polarisation_towards_the_majority_percent": 70, "largest_size_of_that_polarisation_along_any_direction_percent": 82, "carriers_by_spin": {"majority": {"plasma_energy_eV": 2.6, "states_at_fermi_level_per_eV_per_atom": 0.16, "electron_phonon_coupling_lambda": 0.28, "transport_electron_phonon_coupling": 0.27}, "minority": {"plasma_energy_eV": 1.9, "states_at_fermi_level_per_eV_per_atom": 0.3, "electron_phonon_coupling_lambda": 0.96, "transport_electron_phonon_coupling": 0.75}}}, "structure": {"cell": {"a": 8.782, "c": 2.696}, "sites": [["Mn", "4g", 0.1793, 0.6793, 0], ["Ga", "2c", 0, 0.5, 0.5], ["Ga", "8j", 0.0639, 0.2064, 0.5]], "relaxed_in": "r²SCAN", "starting_structure": "a measured one from the Crystallography Open Database"}, "ground_state": {"method": "r²SCAN", "program": "dft", "energy_above_hull_meV_per_atom": 18, "magnetic_order": "ferromagnetic", "kind_of_order_is_decided_in_this_method": false}, "notes_on_the_results": {"notes": ["The values aren't for the structure given, but for the one to which it relaxes again in PBEsol, where its volume is 4.6% smaller. The moments within its atoms' spheres are 29% below the ground state's, and its net moment is 4.02 μB per formula unit, against the ground state's 5.13.", "The current is shared between the spins by Ziman's formula, as if only phonons scattered, and no collision flipped a spin. Its polarisation is then +70% in the mean over directions, and runs from +48% to +82% with the direction.", "Any mean free path isn't scaled to the converged plasma energies, and its convergence wasn't checked. With an eighth of the points on the mesh for the Fermi surface, the resistivity differs by up to 4%. For any spin that carries much of the current, the full mesh's density of states is within 3% of the converged one. The phonons' own mesh wasn't refined. At q = (0, 0, 0.5), q = (0.5, 0, 0), q = (0.5, 0, 0.5) and q = (0.5, 0.5, 0) in the reciprocal axes of the cell that is given, where a distortion would double the primitive cell, the phonons are merely interpolated, so an instability there could be missed.", "The remaining notes are on the crystal's structure and ground state.", "The magnetic order is undecided, since the lowest states are too close to rank with confidence."]}, "run_times": {"this_property": ["PBEsol single point, 2 runs (14 atoms, spin-polarised): 11 s (40 k-points) and 46 s (416 k-points) on 4 vCPUs (AMD EPYC).", "PBEsol relaxation (14 atoms, 180 k-points, spin-polarised, 5 steps): 10 s on 16 vCPUs (AMD EPYC).", "PBEsol DFPT electron–phonon coupling with its ground state and Boltzmann resistivity (14 atoms, 162 k-points, 6-point q-mesh, 3,072-point fine k- and q-mesh, spin-polarised): 39 min on 60 vCPUs (Intel Xeon).", "Together these used 39 vCPU-hours."]}}